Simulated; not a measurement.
{"material": "amorphous Ti₀.₈Nb₀.₂O₂.₁ on SiGe₃", "family": "amorphous insulators on silicon, germanium and other cubic channels", "design": {"channel": "SiGe3", "host": "Ti", "guest": "Nb", "share": 0.2, "nitrogen": 0}, "what": "one cell of amorphous Ti₀.₈Nb₀.₂O₂.₁", "formula": "Nb6Ti24O63", "method": "Quenched from the melt with the learned potential PET-MAD, which also gave the vibrations, and relaxed with its cell in r²SCAN (our DFT code). The gap with vibrations is from one snapshot, so its difference from the gap at rest is noisy. A gap is at Γ. It passes over one filled level for every 20 anions, and up to as many empty ones that are spread over fewer than ten atoms. The optical permittivity is from r²SCAN in VASP.", "check_against_measurements": {"summary": "This method failed its check, against internal photoemission from one group on 12 channels and photoemission from seven groups on silicon. Between channels, a change in the insulator's conduction edge over the channel's valence edge was 0.68 eV off (root mean square), where 0.5 was allowed and predicting no change gives 0.70. A change of insulator was 0.69 eV off for electrons, against 0.64, and 0.87 for holes, against 0.92. Without silica, both were about twice as far off as predicting no change. Against internal photoemission, the conduction edges of insulators other than silica lay 0.5 eV too low on silicon, on average, and 0.5 eV too high on germanium. Barriers for holes were 0.7 eV too high on average, and Al₂O₃'s and HfO₂'s on silicon 0.9 to 2.3 eV too high. Nine of the alloy channels weren't compared, SiGe among them. The channel's gap, which the barrier for electrons subtracts, is unchecked, as are the density, the permittivity and the bonds.", "properties": {}}, "caveats": ["By our own rule, a cell is partly crystallised if its cations' strongest Bragg peak is over half a perfect crystal's. Glassy ones have 0.15 to 0.4 of it, and some lie between.", "The hybrid's gaps of these glasses can miss those of real films by about 2 eV either way. Silica's is 9.9 eV against a measured 8.9 (Afanas'ev and Stesmans, 2000)."], "quench_ps": 13.8, "partly_crystallised": false, "density_g_cm3": 3.456, "optical_permittivity_zz": 4.491, "gap_ev": {"r2scan": 3.381, "hse06": 4.541, "dielectric_dependent_pbe0": 5.045, "dielectric_dependent_pbe0_with_vibrations": 4.669}, "cations": {"Nb": {"anions_around": 5.333, "median_bond_angstrom": 1.95}, "Ti": {"anions_around": 5.417, "median_bond_angstrom": 1.931}}, "largest_force_left_ev_angstrom": 0.029, "structure_from_learned_potential": {"lattice_angstrom": [[10.935, 0.0, 0.0], [0.0, 10.935, 0.0], [0.0, 0.0, 10.935]], "sites_fractional": [["O", 0.2665, 0.8342, 0.6542], ["Nb", 0.5507, 0.7833, 0.5505], ["O", 0.9944, 0.9444, 0.8485], ["Ti", 0.9981, 0.2877, 0.5788], ["O", 0.8184, 0.7479, 0.9581], ["O", 0.1745, 0.027, 0.0483], ["O", 0.379, 0.5558, 0.0166], ["Ti", 0.75, 0.0899, 0.1153], ["Ti", 0.1435, 0.3297, 0.2852], ["Ti", 0.5755, 0.8191, 0.8541], ["O", 0.0377, 0.3758, 0.4283], ["O", 0.6018, 0.1027, 0.0095], ["O", 0.2099, 0.0208, 0.8095], ["Nb", 0.258, 0.0449, 0.3824], ["O", 0.7038, 0.7222, 0.5218], ["O", 0.0174, 0.6373, 0.2491], ["O", 0.158, 0.5606, 0.7504], ["Ti", 0.3743, 0.7416, 0.0455], ["O", 0.5644, 0.8788, 0.3971], ["Ti", 0.2478, 0.5054, 0.897], ["O", 0.3814, 0.146, 0.0014], ["O", 0.6376, 0.1271, 0.481], ["O", 0.8645, 0.3915, 0.9458], ["O", 0.2533, 0.7859, 0.9436], ["O", 0.2905, 0.4319, 0.5729], ["Ti", 0.0685, 0.0752, 0.7341], ["O", 0.0068, 0.8561, 0.4092], ["O", 0.5413, 0.7065, 0.9778], ["Ti", 0.8326, 0.5698, 0.9105], ["O", 0.2852, 0.7127, 0.1823], ["Ti", 0.9044, 0.2361, 0.8832], ["Ti", 0.133, 0.9044, 0.9585], ["Ti", 0.3051, 0.2585, 0.5594], ["O", 0.4684, 0.2694, 0.5639], ["O", 0.2169, 0.4729, 0.2698], ["O", 0.446, 0.8898, 0.0962], ["O", 0.3157, 0.0759, 0.5475], ["Ti", 0.1248, 0.8246, 0.5398], ["O", 0.1903, 0.254, 0.144], ["Nb", 0.5498, 0.5113, 0.9635], ["O", 0.0348, 0.8157, 0.0744], ["O", 0.2498, 0.3454, 0.907], ["Nb", 0.6789, 0.0043, 0.3804], ["O", 0.5097, 0.9526, 0.6206], ["O", 0.5651, 0.7349, 0.7193], ["Ti", 0.3492, 0.9644, 0.7151], ["O", 0.7969, 0.4673, 0.296], ["O", 0.6363, 0.178, 0.7579], ["O", 0.8058, 0.9368, 0.4848], ["Ti", 0.5164, 0.1886, 0.8831], ["O", 0.8175, 0.7628, 0.2901], ["O", 0.8623, 0.5796, 0.0857], ["O", 0.3721, 0.0672, 0.2602], ["O", 0.3814, 0.5589, 0.7807], ["Ti", 0.4653, 0.0456, 0.1192], ["O", 0.06, 0.1976, 0.9104], ["Ti", 0.9472, 0.5031, 0.3457], ["O", 0.9236, 0.1867, 0.7239], ["O", 0.4399, 0.9107, 0.8462], ["O", 0.0958, 0.0807, 0.3337], ["O", 0.2386, 0.8821, 0.4153], ["Ti", 0.8675, 0.7652, 0.4718], ["O", 0.68, 0.5508, 0.8518], ["O", 0.9179, 0.595, 0.4832], ["O", 0.2539, 0.2489, 0.4005], ["O", 0.1377, 0.5532, 0.0176], ["Nb", 0.8879, 0.7485, 0.137], ["O", 0.9548, 0.4282, 0.651], ["O", 0.6453, 0.4693, 0.0882], ["Ti", 0.5451, 0.135, 0.6297], ["O", 0.4131, 0.1386, 0.7522], ["Ti", 0.8285, 0.4067, 0.1414], ["Ti", 0.2137, 0.196, 0.9969], ["O", 0.6124, 0.0546, 0.2208], ["O", 0.9692, 0.7661, 0.6148], ["Ti", 0.949, 0.0308, 0.4087], ["O", 0.9908, 0.3899, 0.202], ["O", 0.8086, 0.921, 0.0914], ["O", 0.0685, 0.9894, 0.5963], ["O", 0.143, 0.2247, 0.6437], ["O", 0.4272, 0.6663, 0.5275], ["Ti", 0.8397, 0.9181, 0.9194], ["O", 0.7076, 0.9219, 0.8278], ["O", 0.9319, 0.617, 0.794], ["O", 0.5148, 0.3515, 0.9037], ["Ti", 0.0102, 0.5896, 0.651], ["Ti", 0.1651, 0.6, 0.1722], ["Nb", 0.3031, 0.5857, 0.6315], ["O", 0.9179, 0.171, 0.4882], ["O", 0.7827, 0.2477, 0.1434], ["O", 0.8329, 0.1022, 0.9566], ["O", 0.1546, 0.6522, 0.5436], ["O", 0.8327, 0.0513, 0.2845]]}, "structure_after_r2scan": {"lattice_angstrom": [[10.942, -0.038, -0.255], [-0.038, 10.757, 0.321], [-0.255, 0.321, 11.096]], "sites_fractional": [["O", 0.2642, 0.8089, 0.6599], ["Nb", 0.5595, 0.7829, 0.5564], ["O", 0.9892, 0.9462, 0.845], ["Ti", 0.9899, 0.2894, 0.5731], ["O", 0.805, 0.753, 0.9518], ["O", 0.18, 0.0196, 0.0413], ["O", 0.379, 0.5483, 0.0134], ["Ti", 0.7567, 0.0877, 0.1206], ["Ti", 0.1397, 0.3361, 0.2736], ["Ti", 0.6292, 0.7662, 0.8697], ["O", 0.0511, 0.3831, 0.4321], ["O", 0.6064, 0.0907, 0.0127], ["O", 0.209, 0.9954, 0.803], ["Nb", 0.2667, 0.0655, 0.3858], ["O", 0.7022, 0.7197, 0.4991], ["O", 0.0142, 0.6389, 0.2439], ["O", 0.1491, 0.5649, 0.7466], ["Ti", 0.392, 0.7475, 0.0303], ["O", 0.5655, 0.9029, 0.411], ["Ti", 0.2434, 0.5103, 0.8944], ["O", 0.3858, 0.1538, 0.0107], ["O", 0.6164, 0.1377, 0.4971], ["O", 0.8674, 0.388, 0.9162], ["O", 0.2521, 0.7836, 0.9313], ["O", 0.282, 0.4548, 0.5677], ["Ti", 0.0753, 0.0702, 0.7268], ["O", 0.0024, 0.867, 0.4012], ["O", 0.5587, 0.6897, 0.0125], ["Ti", 0.8356, 0.5559, 0.9067], ["O", 0.2949, 0.7129, 0.16], ["Ti", 0.9136, 0.2336, 0.8674], ["Ti", 0.1345, 0.8986, 0.9521], ["Ti", 0.2915, 0.2845, 0.5535], ["O", 0.4484, 0.2844, 0.6107], ["O", 0.2031, 0.4854, 0.2489], ["O", 0.4472, 0.8938, 0.096], ["O", 0.3344, 0.0989, 0.5401], ["Ti", 0.1211, 0.83, 0.5338], ["O", 0.1829, 0.2553, 0.1398], ["Nb", 0.543, 0.497, 0.9804], ["O", 0.0427, 0.7892, 0.0671], ["O", 0.2493, 0.3479, 0.9053], ["Nb", 0.6772, 0.0296, 0.3948], ["O", 0.4914, 0.9347, 0.6315], ["O", 0.6157, 0.7312, 0.7131], ["Ti", 0.3651, 0.9195, 0.7482], ["O", 0.7978, 0.4593, 0.3139], ["O", 0.6261, 0.178, 0.7571], ["O", 0.8046, 0.9426, 0.4867], ["Ti", 0.5255, 0.1779, 0.8851], ["O", 0.8182, 0.7552, 0.2803], ["O", 0.8521, 0.5696, 0.0812], ["O", 0.3745, 0.0717, 0.2625], ["O", 0.3743, 0.5708, 0.7831], ["Ti", 0.468, 0.049, 0.128], ["O", 0.07, 0.1928, 0.8969], ["Ti", 0.9556, 0.5071, 0.3509], ["O", 0.9259, 0.1784, 0.7143], ["O", 0.4619, 0.8341, 0.8585], ["O", 0.0967, 0.108, 0.343], ["O", 0.2358, 0.8997, 0.4235], ["Ti", 0.8605, 0.7679, 0.4607], ["O", 0.67, 0.5644, 0.8732], ["O", 0.9167, 0.5982, 0.4775], ["O", 0.2648, 0.2696, 0.3895], ["O", 0.1309, 0.554, 0.0049], ["Nb", 0.8859, 0.743, 0.1339], ["O", 0.9494, 0.426, 0.6459], ["O", 0.6353, 0.4446, 0.111], ["Ti", 0.5183, 0.1321, 0.6362], ["O", 0.4195, 0.0899, 0.7798], ["Ti", 0.8119, 0.4097, 0.1644], ["Ti", 0.2164, 0.1965, 0.0012], ["O", 0.6172, 0.0691, 0.2268], ["O", 0.9634, 0.7689, 0.606], ["Ti", 0.9546, 0.0424, 0.4086], ["O", 0.9798, 0.3879, 0.2106], ["O", 0.8278, 0.9209, 0.0899], ["O", 0.065, 0.9944, 0.5877], ["O", 0.1437, 0.2259, 0.6348], ["O", 0.4295, 0.6747, 0.5355], ["Ti", 0.837, 0.9323, 0.9162], ["O", 0.6938, 0.9262, 0.8372], ["O", 0.9161, 0.6184, 0.7842], ["O", 0.5193, 0.3473, 0.904], ["Ti", 0.0019, 0.5928, 0.6492], ["Ti", 0.1567, 0.6233, 0.1474], ["Nb", 0.296, 0.609, 0.6338], ["O", 0.9032, 0.1829, 0.4783], ["O", 0.7861, 0.2466, 0.1334], ["O", 0.8356, 0.1087, 0.9538], ["O", 0.1422, 0.6578, 0.5345], ["O", 0.8337, 0.054, 0.2852]]}, "run_times": ["r²SCAN and HSE06 on the channel's crystal in our DFT code (8 atoms): 227 s on 16 vCPUs (AMD EPYC).", "melt, quench and vibrations of the glass with PET-MAD, 6 runs (93 atoms): 1,350 to 1,424 s each on 4 vCPUs (AMD EPYC).", "r²SCAN relaxation of the glass in our DFT code, 6 runs (93 atoms): 85 to 488 s each on 16 vCPUs (AMD EPYC, Intel Xeon).", "levels of the glass in our DFT code, once with HSE06 and twice with dielectric-dependent PBE0, 6 runs (93 atoms): 209 to 400 s each on 16 vCPUs (AMD EPYC, Intel Xeon).", "melt and quench of the insulator on the channel with PET-MAD, 10 runs (228 atoms): 442 to 1,619 s each on 16 vCPUs (AMD EPYC, Intel Xeon).", "r²SCAN relaxation of the stack in our DFT code, 10 runs (228 atoms): 303 to 795 s each on 16 vCPUs (Intel Xeon)."]}